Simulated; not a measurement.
{"formula": "Ba3Sr3Sb2N2", "space_group": "P6_3/mmc", "property": "Bader charges", "method": {"name": "r²SCAN+rVV10, with Bader's analysis of the density", "program": "our DFT code", "known_error": "In our tests on over 100 crystals, our DFT code's and VASP's mean charges of an element differed by 0.01 e in the median, and by about 0.3 e at most, in perchlorates, where our DFT code's match a calculation with all the electrons."}, "notes": ["A Bader charge is not an oxidation state: in a salt it's usually smaller, and in an alloy it also counts how the atoms share the space.", "Our own script averages the atoms' charges, and gives any maximum of the density on a bond between two like atoms of a non-metal or metalloid to those atoms.", "The values leave out spin–orbit coupling.", "The remaining notes are on the crystal's structure and ground state.", "Without spin–orbit coupling, a narrow gap in r²SCAN+rVV10 of a compound of Sb, Te, Hg or Tl can be too wide as well as too narrow."], "structure": {"cell": {"a": 7.428, "c": 12.553}, "sites": [["Ba", "6h", 0.8277, 0.6554, 0.25], ["Sr", "6g", 0.5, 0, 0], ["Sb", "2a", 0, 0, 0], ["Sb", "2c", "1/3", "2/3", 0.25], ["N", "4f", "1/3", "2/3", 0.6147]], "relaxed_in": "r²SCAN+rVV10", "starting_structure": "a calculated one from the Materials Project"}, "values": {"mean_charges_e": {"Ba": 1.21, "Sr": 1.39, "Sb": -2.0, "N": -1.91}, "mean_basin_volumes_Å3": {"Ba": 27.9, "Sr": 20.9, "Sb": 57.4, "N": 19.4}}, "ground_state": {"method": "r²SCAN+rVV10", "program": "our DFT code", "energy_above_hull_meV_per_atom": 12, "magnetic_order": "none"}, "run_times": {"this_property": ["Our DFT code, r²SCAN+rVV10 single point with Bader charges (20 atoms, 75 k-points): 35 s on 4 vCPUs (AMD EPYC)."]}}